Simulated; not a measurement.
{"material": "amorphous Zn₈₀Al₁₅In₅ oxide", "nominal_atomic_percent": {"Al": 7.14, "In": 2.38, "O": 52.38, "Zn": 38.1}, "how_its_cells_were_made": "The learned potential PET-MAD-S 1.6 cooled 6 melts of about 102 atoms (starting temperature 2300 to 2700 K) at 50 to 60 K/ps, with its pressure corrected to DFT's, to 45% of their starting temperature, and then to 300 K in a few ps. VASP, in r²SCAN+rVV10 without spin, then relaxed each glass's atoms and volume at 0 K. Springs kept the hot anions from pairing. So fast a quench leaves more disorder than a real glass has, and the composition may really crystallise or unmix.", "cell": "Number 6 of 6. One cell's values scatter about the glass's.", "atoms_in_the_cell": {"Al": 7, "In": 3, "O": 53, "Zn": 38}, "structure": {"method": "A learned potential's quench, last relaxed in r²SCAN+rVV10 by our DFT code.", "cubic_cell_side_angstrom": 10.616, "positions_angstrom": {"Al": [[4.56, 5.7, 9.74], [9.92, 0.88, 9.52], [2.3, 4.06, 8.43], [6.73, 4.37, 5.13], [8.12, 8.71, 8.91], [7.3, 1.8, 6.48], [0.76, 9.53, 8.68]], "In": [[4.7, 2.65, 3.81], [1.52, 7.17, 10.56], [9.63, 3.71, 7.52]], "O": [[3.34, 4.41, 9.8], [5.1, 0.99, 2.6], [6.54, 4.03, 3.4], [1.63, 4.37, 4.42], [9.58, 9.74, 9.12], [2.13, 6.62, 1.89], [7.9, 0.11, 3.02], [10.3, 8.39, 2.04], [3.19, 1.67, 4.9], [2.56, 5.33, 7.21], [1.52, 7.45, 4.93], [4.65, 6.7, 3.53], [3.76, 1.41, 0.02], [6.25, 1.98, 7.96], [2.92, 2.61, 7.6], [7.88, 3.42, 6.07], [5.67, 5.65, 0.47], [4.18, 10.19, 8.36], [9.84, 5.87, 3.61], [9.88, 0.87, 0.68], [1.74, 0.7, 2.06], [4.52, 9.01, 1.02], [3.18, 9.36, 3.46], [6.16, 9.12, 5.16], [7.08, 6.06, 5.5], [6.71, 10.48, 0.07], [5.96, 1.5, 5.34], [0.62, 3.99, 8.91], [7.52, 7.74, 10.21], [8.73, 4.89, 1.04], [8.56, 0.65, 6.04], [1.03, 7.76, 8.37], [0.94, 9.92, 6.95], [4.11, 7.58, 6.49], [9.5, 2.66, 3.08], [10.14, 5.57, 6.6], [1.21, 3.7, 1.25], [10.3, 6.4, 10.28], [6.92, 9.55, 7.88], [1.69, 9.26, 10.35], [8.52, 7.52, 7.66], [3.47, 7.13, 9.64], [8.95, 2.0, 8.64], [3.89, 3.84, 2.28], [5.44, 5.7, 8.23], [8.1, 4.72, 8.76], [7.14, 2.53, 0.64], [9.15, 8.43, 5.0], [5.03, 4.03, 5.62], [0.97, 0.75, 9.03], [0.08, 2.72, 5.99], [0.25, 0.1, 4.45], [7.4, 7.72, 2.49]], "Zn": [[6.12, 0.02, 3.96], [10.09, 6.57, 8.33], [5.3, 5.27, 2.3], [5.54, 1.47, 0.74], [1.97, 2.86, 5.7], [2.1, 0.32, 4.01], [5.99, 0.31, 8.95], [9.2, 1.07, 4.15], [0.59, 9.94, 1.28], [2.2, 4.78, 2.63], [4.63, 2.3, 6.71], [0.38, 8.95, 5.42], [10.32, 4.02, 4.17], [5.2, 9.12, 6.93], [9.0, 6.62, 1.89], [3.43, 8.02, 4.77], [6.47, 8.63, 0.95], [3.03, 3.1, 0.63], [0.0, 0.85, 6.4], [3.74, 9.1, 9.89], [0.37, 2.08, 1.87], [8.8, 9.01, 3.16], [1.28, 5.74, 5.78], [9.03, 6.53, 5.31], [2.86, 1.07, 8.89], [10.46, 4.5, 0.08], [3.56, 0.01, 1.77], [7.37, 3.0, 9.38], [4.46, 5.59, 6.56], [7.53, 5.79, 10.38], [7.19, 6.1, 7.61], [7.96, 3.54, 2.14], [0.72, 7.19, 3.19], [3.69, 7.79, 2.22], [8.03, 0.75, 1.2], [7.93, 9.38, 6.15], [6.36, 7.43, 4.15], [2.72, 7.3, 7.74]]}}, "density": {"method": "The volume that VASP's r²SCAN+rVV10 gave after the learned potential's quench.", "known_error": "It was 4% from the measured density (root mean square) in 45 oxide glasses and dense films.", "g_per_cm3": 5.37}, "thermal_conductivity": {"method": "Calculated by the harmonic theory of Allen and Feldman, in r²SCAN+rVV10 without spin, by our plane-wave PAW DFT code. That relaxed the cell's atoms again at its volume, to 0.003 eV/Å, and found its force constants by perturbation theory, at 500 eV and Γ. They were interpolated to 4×4×4 wavevectors, with the long-ranged forces of the Born charges. A mode's diffusivity sums its couplings to the others by the heat flux, and we gave that sum's delta function a Gaussian's standard deviation of 1 meV, which is four spacings of the lower half of the modes. The modes have Bose–Einstein statistics, and the structure is frozen at every temperature. Anharmonicity, the long free paths of sound waves, any electrons' heat and a film's interfaces are left out.", "known_error": "It usually reads low, and it failed its check on films. For about 55 bulk oxide glasses at room temperature, it gave a median 0.8 of the measured value, and 0.65 to 1.1 for eight in ten. About a quarter of those were measured as diffusivities, which we multiplied by our own heat capacities. For 19 oxide and nitride films the median was 0.8 too, but that range was 0.5 to 1.6, and it predicted the changes between one laboratory's films no better than assuming none. In–Zn and In–Ga–Zn oxides read 0.45 to 0.75, and no oxide of Hf or Zr could be checked. Other temperatures are nearly unchecked, and the cold values can be much lower still, as Si₃N₄'s was at 100 K.", "at_300_k_w_per_m_k": 0.787, "along_x_y_and_z_at_300_k_w_per_m_k": [0.791, 0.774, 0.796], "by_temperature_w_per_m_k": {"100 K": 0.467, "150 K": 0.598, "200 K": 0.686, "250 K": 0.746, "300 K": 0.787, "400 K": 0.837, "500 K": 0.864, "600 K": 0.88}}, "dielectric_response": {"method": "Perturbation theory in r²SCAN+rVV10 by our DFT code, on a shifted 2×2×2 mesh, with the ions' part from the harmonic modes at Γ. One soft mode can dominate that part in a cell.", "known_error": "These weren't themselves checked against measurements. In 356 oxide cells both constants were a median 2% above those of a method in VASP, whose static constant erred by about 25% against measured oxides. That one was 1.6 to 1.8 times too high for five of nine films with much La or Zr, and only 0.4 to 0.6 of the four highest measured constants, those of Nb₂O₅, SrTa₂O₆, LaLuO₃ and a bismuth borate.", "electronic_dielectric_constant": 3.98, "static_dielectric_constant": 12.1, "mean_born_charges_e": {"Al": 2.71, "In": 3.15, "O": -2.03, "Zn": 2.09}}, "run_times": ["r²SCAN+rVV10 relaxation, perturbation theory with a field and Allen–Feldman sums in our DFT code (101 atoms): 703 s on 16 vCPUs (AMD EPYC)."]}